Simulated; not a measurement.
{"material": "amorphous Al₁O₁.₂₉N₀.₁₄ on GaAs", "family": "amorphous insulators on silicon, germanium and other cubic channels", "design": {"channel": "GaAs", "host": "Al", "guest": null, "share": 0.2, "nitrogen": 0.1}, "what": "one periodic stack of amorphous Al₁O₁.₂₉N₀.₁₄ and GaAs(001), with two interfaces", "formula": "Al66Ga48As40N10O96", "method": "A stack is periodic, with two abrupt interfaces on GaAs(001), and has no native oxide, interlayer, hydrogen or fixed charge. Both of the channel's faces end in Ga. The insulator has just enough extra anions to take the electrons of the faces' cut bonds. The insulator was melted and quenched between the faces by the learned potential PET-MAD, with every mass set to 25 u, under restraints that keep the channel whole, its back bonds free of anions, the anions apart and the film unpolarised. Then r²SCAN relaxed it for up to about eight steps at one k-point, with the channel's inner planes held, and lined up the two sides by the potentials at their atoms. The insulator's edges are medians over 6 cells of the glass alone, which PET-MAD quenched and r²SCAN relaxed. They are from PBE0 with 1/ε∞ of exact exchange, in one snapshot of PET-MAD's zero-point and 300 K vibrations. The channel's edges are HSE06's at r²SCAN's lattice, with the valence edge raised as spin–orbit coupling raises r²SCAN's. The code is our DFT code, but for the channel's lattice and spin–orbit shift and the glass's ε∞, which are VASP's.", "check_against_measurements": {"summary": "This method failed its check, against internal photoemission from one group on 12 channels and photoemission from seven groups on silicon. Between channels, a change in the insulator's conduction edge over the channel's valence edge was 0.68 eV off (root mean square), where 0.5 was allowed and predicting no change gives 0.70. A change of insulator was 0.69 eV off for electrons, against 0.64, and 0.87 for holes, against 0.92. Without silica, both were about twice as far off as predicting no change. Against internal photoemission, the conduction edges of insulators other than silica lay 0.5 eV too low on silicon, on average, and 0.5 eV too high on germanium. Barriers for holes were 0.7 eV too high on average, and Al₂O₃'s and HfO₂'s on silicon 0.9 to 2.3 eV too high. Nine of the alloy channels weren't compared, SiGe among them. The channel's gap, which the barrier for electrons subtracts, is unchecked, as are the density, the permittivity and the bonds.", "properties": {}}, "caveats": ["The potential feels no long-range field, and it sets where the ions near the interface end up, and so the interface's dipole. Melting eight pairs again in r²SCAN moved their mean barriers by up to 0.7 eV, and the standard errors leave that out.", "A stack has a gap if r²SCAN gives it over 0.3 eV at its one k-point. The others are averaged in, and the mean is unsound if they are the majority.", "By our own rule, a cell is partly crystallised if its cations' strongest Bragg peak is over half a perfect crystal's. Glassy ones have 0.15 to 0.4 of it, and some lie between.", "The hybrid's gaps of these glasses can miss those of real films by about 2 eV either way. Silica's is 9.9 eV against a measured 8.9 (Afanas'ev and Stesmans, 2000)."], "against_photoemission": "This very pair wasn't compared. In the check's Al₂O₃ on GaAs, the insulator's conduction edge over the channel's valence edge is 0.12 eV below one group's measured value, and the barrier for holes is 1.19 eV above what follows from that group's gap of the insulator. Nitrogen moves the valence edge, and this design may miss by another amount.", "this_stack": {"electron_barrier_ev": 1.92, "hole_barrier_ev": 3.327, "r2scan_gap_at_one_k_point_ev": 1.75}, "mean_of_all_stacks": {"electron_barrier_ev": 2.132, "hole_barrier_ev": 3.115, "percent_with_a_gap": 90.0}, "partly_crystallised": false, "strongest_bragg_peak_of_the_cations": 0.2, "mean_atom_of_the_channel_faces": {"bonds_to_insulator_anions": 2.0, "bonds_to_insulator_cations": 0.312, "bonds_along_the_face": 0.0, "share_with_under_four_bonds": 0.0}, "largest_force_left_ev_angstrom": 0.051, "quench_ps": 13.8, "structure_from_learned_potential": {"lattice_angstrom": [[11.336, 0.0, 0.0], [0.0, 11.336, 0.0], [0.0, 0.0, 32.753]], "sites_fractional": [["Ga", 0.0128, 0.0161, 0.4255], ["Ga", 0.2103, 0.2279, 0.4407], ["Ga", 0.0212, 0.4914, 0.4308], ["Ga", 0.2166, 0.7307, 0.441], ["Ga", 0.486, 0.9836, 0.4343], ["Ga", 0.7973, 0.3078, 0.4424], ["Ga", 0.4966, 0.5329, 0.4275], ["Ga", 0.7202, 0.7155, 0.43], ["As", 0.1313, 0.3634, 0.3875], ["As", 0.3746, 0.1336, 0.395], ["As", 0.1175, 0.8632, 0.389], ["As", 0.3579, 0.6408, 0.3882], ["As", 0.625, 0.3785, 0.396], ["As", 0.8699, 0.1434, 0.3928], ["As", 0.6265, 0.876, 0.3918], ["As", 0.8797, 0.621, 0.3886], ["Ga", 0.9981, 0.2496, 0.345], ["Ga", 0.2528, 0.0011, 0.3496], ["Ga", 0.9941, 0.7479, 0.3445], ["Ga", 0.2505, 0.4994, 0.3459], ["Ga", 0.5004, 0.2518, 0.3496], ["Ga", 0.7502, 0.0052, 0.3482], ["Ga", 0.4996, 0.7536, 0.3462], ["Ga", 0.7484, 0.4962, 0.3476], ["As", 0.125, 0.125, 0.3029], ["As", 0.375, 0.375, 0.3029], ["As", 0.125, 0.625, 0.3029], ["As", 0.375, 0.875, 0.3029], ["As", 0.625, 0.125, 0.3029], ["As", 0.875, 0.375, 0.3029], ["As", 0.625, 0.625, 0.3029], ["As", 0.875, 0.875, 0.3029], ["Ga", 0.0, 0.0, 0.2596], ["Ga", 0.25, 0.25, 0.2596], ["Ga", 0.0, 0.5, 0.2596], ["Ga", 0.25, 0.75, 0.2596], ["Ga", 0.5, 0.0, 0.2596], ["Ga", 0.75, 0.25, 0.2596], ["Ga", 0.5, 0.5, 0.2596], ["Ga", 0.75, 0.75, 0.2596], ["As", 0.125, 0.375, 0.2163], ["As", 0.375, 0.125, 0.2163], ["As", 0.125, 0.875, 0.2163], ["As", 0.375, 0.625, 0.2163], ["As", 0.625, 0.375, 0.2163], ["As", 0.875, 0.125, 0.2163], ["As", 0.625, 0.875, 0.2163], ["As", 0.875, 0.625, 0.2163], ["Ga", 0.0, 0.25, 0.1731], ["Ga", 0.25, 0.0, 0.1731], ["Ga", 0.0, 0.75, 0.1731], ["Ga", 0.25, 0.5, 0.1731], ["Ga", 0.5, 0.25, 0.1731], ["Ga", 0.75, 0.0, 0.1731], ["Ga", 0.5, 0.75, 0.1731], ["Ga", 0.75, 0.5, 0.1731], ["As", 0.125, 0.125, 0.1298], ["As", 0.375, 0.375, 0.1298], ["As", 0.125, 0.625, 0.1298], ["As", 0.375, 0.875, 0.1298], ["As", 0.625, 0.125, 0.1298], ["As", 0.875, 0.375, 0.1298], ["As", 0.625, 0.625, 0.1298], ["As", 0.875, 0.875, 0.1298], ["Ga", 0.9966, 0.0052, 0.0888], ["Ga", 0.2557, 0.2514, 0.0852], ["Ga", 0.0017, 0.4968, 0.0854], ["Ga", 0.252, 0.751, 0.0865], ["Ga", 0.4958, 0.0041, 0.0864], ["Ga", 0.7532, 0.2526, 0.0851], ["Ga", 0.5025, 0.4971, 0.0847], ["Ga", 0.7557, 0.7436, 0.0884], ["As", 0.1358, 0.3808, 0.0409], ["As", 0.3825, 0.1328, 0.0404], ["As", 0.1267, 0.8881, 0.0494], ["As", 0.3815, 0.6269, 0.0413], ["As", 0.6314, 0.375, 0.0387], ["As", 0.8931, 0.1388, 0.0426], ["As", 0.6326, 0.8735, 0.0489], ["As", 0.8749, 0.6221, 0.0418], ["Ga", 0.0491, 0.2361, 0.9948], ["Ga", 0.2346, 0.0194, 0.0024], ["Ga", 0.0195, 0.7493, 0.0099], ["Ga", 0.2392, 0.5268, 0.997], ["Ga", 0.5319, 0.229, 0.9946], ["Ga", 0.7541, 0.0085, 0.0118], ["Ga", 0.5327, 0.7371, 0.005], ["Ga", 0.7429, 0.5124, 0.9944], ["O", 0.3943, 0.1893, 0.6924], ["Al", 0.7021, 0.3991, 0.6836], ["O", 0.8989, 0.8935, 0.8798], ["O", 0.5589, 0.133, 0.5504], ["O", 0.2093, 0.2197, 0.7344], ["O", 0.9235, 0.9875, 0.4788], ["O", 0.6254, 0.2278, 0.8519], ["O", 0.2787, 0.3569, 0.6581], ["Al", 0.5143, 0.7841, 0.7003], ["N", 0.6636, 0.5202, 0.6418], ["O", 0.2665, 0.8479, 0.6504], ["O", 0.2956, 0.0405, 0.7759], ["O", 0.7926, 0.9632, 0.9573], ["Al", 0.0424, 0.5413, 0.7759], ["Al", 0.7443, 0.6643, 0.6333], ["O", 0.1756, 0.5946, 0.6391], ["Al", 0.5114, 0.159, 0.8217], ["O", 0.4206, 0.6655, 0.6753], ["Al", 0.8515, 0.7741, 0.7681], ["Al", 0.1487, 0.3279, 0.5471], ["Al", 0.462, 0.0139, 0.8781], ["O", 0.5554, 0.4586, 0.5539], ["O", 0.8604, 0.0928, 0.8361], ["Al", 0.5348, 0.5347, 0.8494], ["O", 0.1229, 0.0082, 0.604], ["Al", 0.246, 0.9737, 0.4845], ["Al", 0.7903, 0.0651, 0.6138], ["Al", 0.018, 0.6455, 0.6468], ["N", 0.874, 0.3369, 0.8661], ["Al", 0.3703, 0.8259, 0.9377], ["Al", 0.1226, 0.6006, 0.8626], ["O", 0.8131, 0.4707, 0.9417], ["O", 0.5333, 0.4118, 0.6933], ["N", 0.0737, 0.4257, 0.5916], ["O", 0.2123, 0.3264, 0.4877], ["O", 0.146, 0.6157, 0.8072], ["O", 0.9238, 0.1431, 0.6248], ["Al", 0.9278, 0.2252, 0.6729], ["Al", 0.3005, 0.6959, 0.6427], ["Al", 0.9564, 0.9705, 0.8342], ["Al", 0.073, 0.2796, 0.7509], ["Al", 0.8665, 0.3282, 0.9222], ["N", 0.8969, 0.4286, 0.4619], ["Al", 0.8866, 0.5654, 0.7084], ["O", 0.1632, 0.5695, 0.4583], ["O", 0.542, 0.8609, 0.5885], ["N", 0.0, 0.2087, 0.5395], ["Al", 0.0333, 0.0848, 0.504], ["O", 0.1338, 0.7627, 0.8819], ["O", 0.7817, 0.1928, 0.9183], ["O", 0.4822, 0.834, 0.754], ["Al", 0.3549, 0.1689, 0.746], ["O", 0.7877, 0.0926, 0.5601], ["Al", 0.114, 0.4284, 0.9207], ["O", 0.6434, 0.1089, 0.9867], ["O", 0.467, 0.2148, 0.7764], ["O", 0.5162, 0.6197, 0.8979], ["O", 0.3035, 0.9058, 0.9741], ["Al", 0.6447, 0.7984, 0.553], ["Al", 0.0181, 0.3342, 0.8377], ["Al", 0.6764, 0.0664, 0.5198], ["N", 0.4667, 0.624, 0.8085], ["O", 0.5912, 0.0125, 0.9045], ["O", 0.742, 0.233, 0.4997], ["O", 0.9389, 0.6447, 0.7521], ["O", 0.588, 0.6576, 0.7248], ["O", 0.9072, 0.5625, 0.5355], ["O", 0.6757, 0.4904, 0.8381], ["O", 0.0112, 0.3244, 0.9457], ["O", 0.6333, 0.7628, 0.6576], ["O", 0.5654, 0.0564, 0.4789], ["O", 0.9577, 0.1839, 0.7262], ["O", 0.1773, 0.8162, 0.4874], ["O", 0.6349, 0.0652, 0.626], ["Al", 0.6346, 0.416, 0.5981], ["Al", 0.1518, 0.078, 0.7999], ["N", 0.1335, 0.0889, 0.4585], ["O", 0.3339, 0.08, 0.5167], ["Al", 0.0543, 0.1459, 0.5912], ["O", 0.2259, 0.0537, 0.6732], ["O", 0.4191, 0.1649, 0.868], ["O", 0.5055, 0.2956, 0.4947], ["O", 0.0036, 0.5134, 0.6761], ["Al", 0.6204, 0.6936, 0.9283], ["O", 0.4493, 0.4245, 0.878], ["O", 0.7923, 0.9245, 0.6394], ["Al", 0.5021, 0.2834, 0.8907], ["O", 0.9982, 0.7994, 0.955], ["O", 0.5251, 0.7098, 0.534], ["Al", 0.9263, 0.694, 0.5642], ["Al", 0.5432, 0.5689, 0.5094], ["O", 0.0891, 0.2285, 0.8037], ["Al", 0.1239, 0.9362, 0.6522], ["N", 0.7738, 0.7244, 0.9116], ["Al", 0.8239, 0.4715, 0.8362], ["O", 0.0285, 0.0078, 0.7789], ["Al", 0.8312, 0.7621, 0.8533], ["O", 0.2596, 0.4615, 0.9429], ["O", 0.291, 0.8745, 0.5588], ["Al", 0.3646, 0.5524, 0.9078], ["Al", 0.2607, 0.0435, 0.5674], ["O", 0.8829, 0.6094, 0.8554], ["O", 0.7853, 0.2787, 0.6697], ["O", 0.0316, 0.7996, 0.6496], ["O", 0.3563, 0.9079, 0.4539], ["Al", 0.7808, 0.2001, 0.8611], ["O", 0.1364, 0.1184, 0.9757], ["O", 0.5193, 0.7985, 0.9513], ["O", 0.1339, 0.649, 0.9883], ["Al", 0.8406, 0.2375, 0.545], ["Al", 0.4343, 0.3212, 0.6655], ["O", 0.414, 0.5223, 0.4802], ["O", 0.1235, 0.4038, 0.8678], ["O", 0.4889, 0.9228, 0.6732], ["Al", 0.5206, 0.1438, 0.6017], ["Al", 0.8959, 0.8575, 0.6752], ["O", 0.7743, 0.4753, 0.721], ["O", 0.2009, 0.2012, 0.5764], ["O", 0.001, 0.9841, 0.6839], ["O", 0.5885, 0.6468, 0.4538], ["Al", 0.412, 0.7792, 0.5668], ["Al", 0.2189, 0.8752, 0.8605], ["Al", 0.8558, 0.8603, 0.5006], ["O", 0.1339, 0.9908, 0.5299], ["Al", 0.8686, 0.8534, 0.9299], ["O", 0.5242, 0.27, 0.9419], ["Al", 0.2246, 0.2126, 0.6796], ["O", 0.3357, 0.6614, 0.5914], ["O", 0.9179, 0.8273, 0.8121], ["O", 0.299, 0.6878, 0.9345], ["O", 0.3496, 0.9107, 0.891], ["O", 0.0899, 0.429, 0.7443], ["O", 0.1268, 0.9948, 0.8457], ["O", 0.6819, 0.4907, 0.4958], ["O", 0.4913, 0.9975, 0.8236], ["Al", 0.1871, 0.5694, 0.5802], ["Al", 0.2647, 0.4767, 0.4883], ["Al", 0.9568, 0.0229, 0.7333], ["O", 0.5254, 0.294, 0.6204], ["Al", 0.6912, 0.0746, 0.9366], ["O", 0.8592, 0.8884, 0.7299], ["Al", 0.8808, 0.5934, 0.9115], ["O", 0.0777, 0.2736, 0.6646], ["Al", 0.1218, 0.422, 0.648], ["Al", 0.6158, 0.9075, 0.6368], ["O", 0.6343, 0.6248, 0.9779], ["Al", 0.3965, 0.9182, 0.7897], ["Al", 0.9148, 0.4622, 0.5791], ["O", 0.0981, 0.6934, 0.5671], ["Al", 0.1295, 0.8299, 0.5397], ["O", 0.8148, 0.7164, 0.4797], ["Al", 0.4665, 0.154, 0.5061], ["Al", 0.1279, 0.7047, 0.9355], ["O", 0.2369, 0.4744, 0.5411], ["O", 0.9512, 0.4448, 0.8046], ["O", 0.7176, 0.7408, 0.7953], ["O", 0.8534, 0.6942, 0.6756], ["Al", 0.3552, 0.9835, 0.6543], ["N", 0.0443, 0.5749, 0.9141], ["O", 0.3849, 0.0631, 0.6081], ["O", 0.2979, 0.8191, 0.8162], ["O", 0.7135, 0.9053, 0.5203], ["Al", 0.3132, 0.6569, 0.8172], ["Al", 0.5722, 0.7007, 0.777], ["O", 0.9103, 0.6026, 0.6095], ["Al", 0.8261, 0.5482, 0.4905], ["O", 0.7572, 0.7261, 0.5803], ["Al", 0.5485, 0.5674, 0.6823], ["Al", 0.6319, 0.3541, 0.5179], ["N", 0.7789, 0.3639, 0.5732], ["O", 0.281, 0.5886, 0.8644], ["O", 0.9568, 0.8282, 0.5392]]}, "structure_after_r2scan": {"lattice_angstrom": [[11.336, 0.0, 0.0], [0.0, 11.336, 0.0], [0.0, 0.0, 32.753]], "sites_fractional": [["Ga", 0.0071, 0.0111, 0.4237], ["Ga", 0.2054, 0.2241, 0.4394], ["Ga", 0.0188, 0.4918, 0.4302], ["Ga", 0.2169, 0.7313, 0.4394], ["Ga", 0.4796, 0.977, 0.4328], ["Ga", 0.795, 0.3055, 0.4406], ["Ga", 0.4925, 0.529, 0.4255], ["Ga", 0.7154, 0.7133, 0.4294], ["As", 0.1291, 0.363, 0.387], ["As", 0.3716, 0.1316, 0.3947], ["As", 0.1159, 0.8618, 0.3879], ["As", 0.3559, 0.6394, 0.3871], ["As", 0.6234, 0.3772, 0.3953], ["As", 0.8672, 0.1417, 0.3919], ["As", 0.6246, 0.8741, 0.3912], ["As", 0.8778, 0.6213, 0.3887], ["Ga", 0.9969, 0.2485, 0.3448], ["Ga", 0.251, 0.0003, 0.3492], ["Ga", 0.9928, 0.7462, 0.344], ["Ga", 0.2487, 0.4977, 0.3454], ["Ga", 0.4993, 0.25, 0.3493], ["Ga", 0.7491, 0.0035, 0.3477], ["Ga", 0.4987, 0.7519, 0.3458], ["Ga", 0.7477, 0.4953, 0.3474], ["As", 0.125, 0.125, 0.3029], ["As", 0.375, 0.375, 0.3029], ["As", 0.125, 0.625, 0.3029], ["As", 0.375, 0.875, 0.3029], ["As", 0.625, 0.125, 0.3029], ["As", 0.875, 0.375, 0.3029], ["As", 0.625, 0.625, 0.3029], ["As", 0.875, 0.875, 0.3029], ["Ga", 0.0, 0.0, 0.2596], ["Ga", 0.25, 0.25, 0.2596], ["Ga", 0.0, 0.5, 0.2596], ["Ga", 0.25, 0.75, 0.2596], ["Ga", 0.5, 0.0, 0.2596], ["Ga", 0.75, 0.25, 0.2596], ["Ga", 0.5, 0.5, 0.2596], ["Ga", 0.75, 0.75, 0.2596], ["As", 0.125, 0.375, 0.2163], ["As", 0.375, 0.125, 0.2163], ["As", 0.125, 0.875, 0.2163], ["As", 0.375, 0.625, 0.2163], ["As", 0.625, 0.375, 0.2163], ["As", 0.875, 0.125, 0.2163], ["As", 0.625, 0.875, 0.2163], ["As", 0.875, 0.625, 0.2163], ["Ga", 0.0, 0.25, 0.1731], ["Ga", 0.25, 0.0, 0.1731], ["Ga", 0.0, 0.75, 0.1731], ["Ga", 0.25, 0.5, 0.1731], ["Ga", 0.5, 0.25, 0.1731], ["Ga", 0.75, 0.0, 0.1731], ["Ga", 0.5, 0.75, 0.1731], ["Ga", 0.75, 0.5, 0.1731], ["As", 0.125, 0.125, 0.1298], ["As", 0.375, 0.375, 0.1298], ["As", 0.125, 0.625, 0.1298], ["As", 0.375, 0.875, 0.1298], ["As", 0.625, 0.125, 0.1298], ["As", 0.875, 0.375, 0.1298], ["As", 0.625, 0.625, 0.1298], ["As", 0.875, 0.875, 0.1298], ["Ga", 0.9986, 0.0028, 0.0886], ["Ga", 0.2563, 0.2489, 0.0848], ["Ga", 0.0029, 0.4945, 0.0852], ["Ga", 0.2541, 0.748, 0.0864], ["Ga", 0.4971, 0.002, 0.0863], ["Ga", 0.7538, 0.2501, 0.0849], ["Ga", 0.5041, 0.4946, 0.0846], ["Ga", 0.7567, 0.7419, 0.0882], ["As", 0.1336, 0.375, 0.0402], ["As", 0.38, 0.1257, 0.0399], ["As", 0.1272, 0.8825, 0.0491], ["As", 0.3815, 0.6215, 0.0407], ["As", 0.6284, 0.3675, 0.0381], ["As", 0.8917, 0.1336, 0.0417], ["As", 0.6305, 0.8678, 0.0482], ["As", 0.8736, 0.6171, 0.0414], ["Ga", 0.0468, 0.2259, 0.9947], ["Ga", 0.2343, 0.0094, 0.0013], ["Ga", 0.0213, 0.7414, 0.0102], ["Ga", 0.2396, 0.5189, 0.9962], ["Ga", 0.5275, 0.2198, 0.9938], ["Ga", 0.7517, 0.0026, 0.0114], ["Ga", 0.5329, 0.7298, 0.004], ["Ga", 0.741, 0.5037, 0.9949], ["O", 0.3854, 0.1816, 0.6906], ["Al", 0.6942, 0.3909, 0.6805], ["O", 0.9078, 0.8827, 0.8814], ["O", 0.549, 0.1343, 0.5475], ["O", 0.2007, 0.2095, 0.7326], ["O", 0.9161, 0.9839, 0.4767], ["O", 0.6181, 0.215, 0.8499], ["O", 0.2705, 0.3492, 0.656], ["Al", 0.5038, 0.7738, 0.6967], ["N", 0.6543, 0.5138, 0.6385], ["O", 0.2565, 0.8429, 0.6477], ["O", 0.2849, 0.0269, 0.7735], ["O", 0.7881, 0.9552, 0.9568], ["Al", 0.0342, 0.5298, 0.7747], ["Al", 0.7364, 0.6582, 0.6318], ["O", 0.1686, 0.5903, 0.6359], ["Al", 0.5029, 0.1451, 0.8201], ["O", 0.4108, 0.6577, 0.6695], ["Al", 0.8382, 0.7629, 0.7664], ["Al", 0.142, 0.3235, 0.5451], ["Al", 0.4548, 0.0002, 0.8767], ["O", 0.5495, 0.4472, 0.5498], ["O", 0.8525, 0.0795, 0.8365], ["Al", 0.5302, 0.5242, 0.8478], ["O", 0.1142, 0.0019, 0.6014], ["Al", 0.2374, 0.969, 0.4824], ["Al", 0.781, 0.0616, 0.6125], ["Al", 0.0123, 0.6405, 0.6446], ["N", 0.8682, 0.3248, 0.8656], ["Al", 0.3686, 0.8137, 0.9366], ["Al", 0.1171, 0.5794, 0.8627], ["O", 0.8102, 0.4576, 0.942], ["O", 0.5256, 0.4024, 0.6901], ["N", 0.069, 0.4216, 0.5892], ["O", 0.2038, 0.3227, 0.4862], ["O", 0.1396, 0.5993, 0.8069], ["O", 0.9172, 0.136, 0.6227], ["Al", 0.9198, 0.2156, 0.6714], ["Al", 0.2909, 0.6922, 0.6385], ["Al", 0.949, 0.9591, 0.8334], ["Al", 0.0649, 0.2688, 0.7496], ["Al", 0.8615, 0.3144, 0.9219], ["N", 0.8936, 0.4257, 0.4601], ["Al", 0.8814, 0.5592, 0.7065], ["O", 0.1611, 0.5672, 0.4565], ["O", 0.5345, 0.8557, 0.5864], ["N", 0.9915, 0.2052, 0.5375], ["Al", 0.0258, 0.0827, 0.5019], ["O", 0.129, 0.7469, 0.8812], ["O", 0.7731, 0.1819, 0.9176], ["O", 0.4657, 0.82, 0.7503], ["Al", 0.3454, 0.1566, 0.744], ["O", 0.7769, 0.0908, 0.5588], ["Al", 0.1114, 0.4144, 0.9212], ["O", 0.6387, 0.0996, 0.9865], ["O", 0.4572, 0.2001, 0.7748], ["O", 0.515, 0.6088, 0.8966], ["O", 0.3024, 0.8956, 0.9727], ["Al", 0.6389, 0.7942, 0.5515], ["Al", 0.0114, 0.3229, 0.8367], ["Al", 0.6675, 0.0627, 0.5184], ["N", 0.4579, 0.6072, 0.8063], ["O", 0.5837, 0.0011, 0.9034], ["O", 0.7314, 0.2315, 0.4983], ["O", 0.9337, 0.6354, 0.7509], ["O", 0.5688, 0.6422, 0.7201], ["O", 0.8995, 0.5584, 0.5341], ["O", 0.6729, 0.4835, 0.8376], ["O", 0.0076, 0.3097, 0.9444], ["O", 0.626, 0.7576, 0.6557], ["O", 0.5581, 0.0487, 0.4775], ["O", 0.9503, 0.1737, 0.7248], ["O", 0.1692, 0.8129, 0.4857], ["O", 0.6247, 0.0593, 0.6232], ["Al", 0.6307, 0.4096, 0.5944], ["Al", 0.1433, 0.0643, 0.7986], ["N", 0.127, 0.0851, 0.4563], ["O", 0.3259, 0.0737, 0.5142], ["Al", 0.0463, 0.1398, 0.5886], ["O", 0.2171, 0.0478, 0.6705], ["O", 0.4126, 0.1517, 0.8666], ["O", 0.4911, 0.2877, 0.4877], ["O", 0.9997, 0.5094, 0.674], ["Al", 0.6198, 0.6824, 0.9273], ["O", 0.4464, 0.4128, 0.877], ["O", 0.783, 0.9215, 0.6387], ["Al", 0.496, 0.2704, 0.8892], ["O", 0.9991, 0.7906, 0.9554], ["O", 0.5203, 0.7047, 0.5321], ["Al", 0.919, 0.6903, 0.5626], ["Al", 0.5387, 0.5664, 0.5063], ["O", 0.0818, 0.2165, 0.8027], ["Al", 0.1146, 0.9312, 0.6498], ["N", 0.7775, 0.7139, 0.9125], ["Al", 0.8198, 0.4613, 0.8364], ["O", 0.0182, 0.9956, 0.7782], ["Al", 0.8451, 0.7506, 0.8583], ["O", 0.258, 0.4487, 0.9422], ["O", 0.2838, 0.8707, 0.5563], ["Al", 0.3625, 0.54, 0.9068], ["Al", 0.2523, 0.0381, 0.5651], ["O", 0.8862, 0.5962, 0.8566], ["O", 0.7755, 0.2663, 0.6683], ["O", 0.0227, 0.7944, 0.6475], ["O", 0.3478, 0.9011, 0.4515], ["Al", 0.7731, 0.1886, 0.8605], ["O", 0.1385, 0.1122, 0.9753], ["O", 0.5185, 0.7881, 0.95], ["O", 0.1367, 0.6432, 0.9887], ["Al", 0.8318, 0.2356, 0.5437], ["Al", 0.4263, 0.3118, 0.6631], ["O", 0.4092, 0.5182, 0.478], ["O", 0.1144, 0.398, 0.8669], ["O", 0.4791, 0.9153, 0.6705], ["Al", 0.5109, 0.1384, 0.5991], ["Al", 0.8875, 0.8514, 0.6736], ["O", 0.7696, 0.4668, 0.717], ["O", 0.1932, 0.1954, 0.574], ["O", 0.9933, 0.978, 0.6823], ["O", 0.582, 0.645, 0.452], ["Al", 0.4054, 0.7757, 0.564], ["Al", 0.2121, 0.8597, 0.8594], ["Al", 0.8486, 0.8579, 0.4993], ["O", 0.1257, 0.9874, 0.5275], ["Al", 0.8698, 0.846, 0.9314], ["O", 0.5193, 0.2549, 0.9404], ["Al", 0.2156, 0.2059, 0.6776], ["O", 0.3275, 0.6578, 0.5873], ["O", 0.8979, 0.8167, 0.8123], ["O", 0.2986, 0.675, 0.9338], ["O", 0.3434, 0.8961, 0.8894], ["O", 0.0803, 0.418, 0.7427], ["O", 0.1205, 0.9798, 0.8441], ["O", 0.6745, 0.4841, 0.4921], ["O", 0.481, 0.9835, 0.8218], ["Al", 0.1789, 0.5641, 0.5775], ["Al", 0.2598, 0.4722, 0.4864], ["Al", 0.9488, 0.0127, 0.732], ["O", 0.5161, 0.2873, 0.6177], ["Al", 0.6826, 0.0639, 0.9361], ["O", 0.8545, 0.8789, 0.7285], ["Al", 0.8815, 0.5793, 0.9134], ["O", 0.0687, 0.2674, 0.6629], ["Al", 0.1147, 0.4148, 0.6457], ["Al", 0.6077, 0.9024, 0.6352], ["O", 0.633, 0.6155, 0.9773], ["Al", 0.3862, 0.9033, 0.7875], ["Al", 0.9101, 0.4583, 0.5779], ["O", 0.0906, 0.689, 0.5646], ["Al", 0.1217, 0.8266, 0.538], ["O", 0.8077, 0.7124, 0.4791], ["Al", 0.4567, 0.1477, 0.5028], ["Al", 0.1268, 0.6932, 0.9352], ["O", 0.2319, 0.4701, 0.539], ["O", 0.9432, 0.4329, 0.8037], ["O", 0.7005, 0.7248, 0.7844], ["O", 0.8454, 0.6879, 0.6741], ["Al", 0.3462, 0.9772, 0.6518], ["N", 0.0433, 0.5614, 0.9161], ["O", 0.3759, 0.0573, 0.6055], ["O", 0.2891, 0.8041, 0.8147], ["O", 0.7062, 0.9024, 0.5191], ["Al", 0.3052, 0.6408, 0.8163], ["Al", 0.5571, 0.6832, 0.772], ["O", 0.9042, 0.5985, 0.6078], ["Al", 0.8194, 0.5423, 0.4892], ["O", 0.751, 0.7227, 0.5791], ["Al", 0.5351, 0.5567, 0.6773], ["Al", 0.6149, 0.3466, 0.5112], ["N", 0.7784, 0.3605, 0.5736], ["O", 0.276, 0.5741, 0.864], ["O", 0.9491, 0.8254, 0.5379]]}, "definitions": "The barrier for holes is the channel's valence edge less the insulator's, and that for electrons is the insulator's conduction edge less the channel's. By our own rule, the glass's valence edge passes over one filled level for every 20 anions, which in oxides usually puts it 0.2 to 0.7 eV under the highest, and with nitrogen can put it further. Its conduction edge passes over up to as many empty levels that are spread over fewer than ten atoms.", "run_times": ["r²SCAN and HSE06 on the channel's crystal in our DFT code (8 atoms): 46 s on 16 vCPUs (Intel Xeon).", "melt, quench and vibrations of the glass with PET-MAD, 6 runs (124 atoms): 1,336 to 3,092 s each on 4 vCPUs (AMD EPYC, Intel Xeon).", "r²SCAN relaxation of the glass in our DFT code, 6 runs (124 atoms): 96 to 401 s each on 16 vCPUs (AMD EPYC, Intel Xeon).", "levels of the glass in our DFT code, once with HSE06 and twice with dielectric-dependent PBE0, 6 runs (124 atoms): 102 to 258 s each on 16 vCPUs (AMD EPYC, Intel Xeon).", "melt and quench of the insulator on the channel with PET-MAD, 10 runs (260 atoms): 864 to 1,653 s each on 16 vCPUs (AMD EPYC, Intel Xeon).", "r²SCAN relaxation of the stack in our DFT code, 10 runs (260 atoms): 162 to 872 s each on 16 vCPUs (Intel Xeon)."]}